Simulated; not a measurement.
{"material": "amorphous La₂O₃", "defect": "Mg in place of La", "method": "These results are calculated by density functional theory, in the hybrid HSE06 unless a key names another functional. The film is modelled by 6 periodic cells, with no surface, which were chosen from 9 for a low energy and a wide gap. First the learned potential PET-MAD-S 1.6 quenched them from the melt at about 400 K/ps, with springs to keep hot anions from pairing. r²SCAN then aged each by keeping whichever of over 100 local disturbances lowered it, and r²SCAN+rVV10 relaxed it to zero stress. Plain r²SCAN then relaxed its atoms once more. Each site is a random La atom of a cell. The film only relaxes about the defect, and isn't melted or annealed with it, so an impurity that was there during growth may be bonded otherwise. Our plane-wave PAW DFT code relaxed each charge at fixed volume and spin, first in r²SCAN (500 eV) from distorted starts and from the neighbouring charges' structures, and then in HSE06 (450 eV) from the best of those, at Γ. Spin–orbit coupling and zero-point motion are left out. Charged cells have Kumagai and Oba's correction, and vertical levels that of Gake et al., both in our own code, with the film's dielectric constants from perturbation theory in r²SCAN, at Γ in one to three of its cells.", "known_error": "In our tests, mostly on vacancies, H and main-group guests in oxides and nitrides, a site's thermodynamic level in HSE06 moved by 0.05 eV in VASP at the same structures (root mean square), by 0.2 in a cell four times as large, and by 0.2 with 60% more starts, which moved a mean of six sites by 0.1. Most hardly moved, and a few by 1 eV or more. Those starts moved HSE06's vertical levels by 0.4 eV, and formation energies in both HSE06 and r²SCAN by 0.2, apart from two sites in Si₃N₄. Where we compared them, HSE06's gaps of such cells lay from about 1.5 eV under measured ones (SiO₂ and AlN) to about 1 over (Nb₂O₅), so whether a level near an edge is in a real film's gap isn't settled.", "check_against_measurements": "In HSE06, eleven vertical levels in amorphous oxides were 0.9 eV from measured absorption, photoemission and detrapping energies (root mean square), which misses our bar of 0.6, though an absorption also has the attraction that these leave out. The error in a change was 1.2 eV, against 2.1 for predicting none. HSE06's thermodynamic levels in two silicate glasses failed against redox potentials in melts: under 80% of pairs were in order, and changes were worse than predicting none. A melt compensates each charge and these cells don't, and the errors follow the defect's charge, by about 1 eV for each unit.", "definitions": "A level is the Fermi level at which two relaxed charges are equal in energy, whatever barrier lies between them. A vertical level keeps the atoms of its first charge, and has no attraction between electron and hole. Each method's edges are its own highest filled and lowest empty levels of the same cell with nothing added. They can be tail states, and they and the film's own traps can lie on the miscoordinated atoms that a fast quench leaves. U is the level at which a charge gains an electron less that at which it loses one. It is given only at sites where every carrier is on or beside the defect, and the spin on the Mg changes in both steps with no bond between anions made or broken, so its mean needn't be the difference of the mean levels. A carrier counts as spread if under about half of it lies in a sphere of 15 atoms' volume. So small a cell can't hold a shallow, hydrogen-like state. A state with no unpaired electron is spin-restricted. Each method has its own state of each charge, which is the lowest that it found, except that one with a spread carrier has to be 0.7 eV lower to count, and one with a carrier trapped elsewhere 0.5 eV. Charges that weren't tried can be lower, as the film itself can trap further carriers. A bond is any contact within 0.45 Å of the covalent radii's sum that no third atom bridges at over 80°. Formation energies have the Fermi level at the method's own valence edge, and exchange atoms with hcp Mg and double hcp La. They leave out what the glass itself gained, where undoing the defect shows a gain. If the Mg held all the change, its formal valence would be the charge plus 3. An atom's spin or share is that in its Voronoi cell.", "charges_tried": ["0", "−1"], "site": "6 of 6", "place_angstrom": [11.44, 1.19, 5.77], "bonds_of_the_La_that_was_there_in_r2scan": "O at 2.33, O at 2.34, O at 2.37, O at 2.42, O at 2.48 Å", "the_host_cells_atoms_by_number_of_bonds_in_r2scan": {"La": {"5": 3, "6": 23, "7": 14, "8": 2}, "O": {"3": 3, "4": 44, "5": 16}}, "structure_before_relaxing_made_from_the_r2scan_host": {"lattice_angstrom": [[11.763, 0.133, 0.508], [0.148, 12.619, -0.641], [0.507, -0.644, 12.442]], "positions_angstrom": {"La1": [4.9, 6.65, 0.11], "La2": [3.25, 6.05, 3.95], "La3": [11.26, 0.66, 9.32], "La4": [10.27, 8.8, 2.62], "La5": [2.39, 3.33, 6.77], "La6": [8.41, 4.09, 10.87], "La7": [2.24, -0.14, 11.68], "La8": [8.56, 5.63, 2.0], "La9": [11.15, 10.33, 11.17], "La10": [7.39, 9.09, 0.15], "La11": [10.57, 4.49, 8.13], "La12": [5.77, 4.69, 7.75], "La13": [5.37, 11.52, 13.13], "La14": [9.02, 0.75, 11.76], "La15": [5.88, 3.0, 1.33], "La16": [10.83, 2.67, 1.48], "La17": [8.22, 11.24, 5.18], "La18": [4.63, 0.29, 8.05], "La19": [3.09, 0.0, 4.68], "La20": [10.42, 10.08, 7.62], "La21": [5.29, 2.91, 4.64], "La22": [7.67, 7.21, 9.2], "La23": [2.41, 2.78, 2.23], "La24": [2.46, 9.59, 0.31], "La25": [1.73, 9.49, 4.25], "La26": [8.2, 12.56, 1.99], "La27": [4.46, 2.84, 10.71], "La28": [0.79, 7.15, 7.1], "La29": [11.17, 6.83, 11.3], "La30": [8.42, 7.64, 5.76], "La31": [1.03, 3.37, 10.28], "La32": [7.15, 10.84, 9.11], "La33": [8.69, 2.94, 4.54], "La34": [11.38, 5.59, 4.7], "La35": [5.13, 8.79, 6.54], "La36": [3.19, 6.36, 9.71], "La37": [1.31, 6.09, 0.81], "La38": [11.7, 11.97, 2.15], "La39": [7.97, 1.79, 7.76], "La40": [2.54, 10.24, 7.99], "La41": [5.28, 9.07, 2.79], "O42": [1.47, 4.91, 2.9], "O43": [10.33, 1.34, 3.71], "O44": [7.55, 0.8, 4.77], "O45": [3.27, 7.17, 1.8], "O46": [4.41, 1.22, 3.04], "O47": [1.11, 7.24, 4.57], "O48": [9.79, 9.48, 5.41], "O49": [9.73, 9.42, 0.28], "O50": [0.74, 4.85, 6.16], "O51": [6.69, 0.79, 0.65], "O52": [1.86, 7.25, 11.5], "O53": [3.02, 7.94, 7.86], "O54": [6.02, 2.31, 9.01], "O55": [9.95, 2.95, 6.5], "O56": [3.56, 10.74, 2.41], "O57": [0.97, 1.09, 1.41], "O58": [6.95, 3.37, 6.25], "O59": [11.13, 8.57, 9.47], "O60": [6.77, 7.31, 1.73], "O61": [8.06, 9.31, 7.71], "O62": [3.36, 11.28, 6.01], "O63": [6.32, 3.8, 12.03], "O64": [1.75, 2.03, 4.67], "O65": [10.68, 6.77, 1.2], "O66": [4.11, 1.57, 6.24], "O67": [8.5, 3.43, 0.53], "O68": [10.13, 4.22, 3.13], "O69": [8.18, 4.81, 8.68], "O70": [12.67, 11.51, 9.62], "O71": [6.72, 9.39, 4.86], "O72": [3.74, 2.07, 0.28], "O73": [3.93, 10.87, 11.56], "O74": [0.88, 9.51, 6.49], "O75": [3.46, 4.86, 11.63], "O76": [0.66, 9.4, 2.09], "O77": [10.22, 12.44, 6.68], "O78": [3.91, 8.33, 4.59], "O79": [7.13, 3.88, 3.13], "O80": [4.99, 10.53, 8.24], "O81": [4.28, 4.15, 2.76], "O82": [9.38, 6.87, 3.82], "O83": [7.45, 9.13, 10.51], "O84": [1.0, 11.84, 3.81], "O85": [10.2, 6.61, 6.96], "O86": [9.74, 0.25, 0.97], "O87": [6.65, 10.83, 1.75], "O88": [8.63, 6.46, 11.32], "O89": [9.62, 11.54, 9.63], "O90": [4.85, 8.98, 0.29], "O91": [0.86, 3.81, 0.19], "O92": [3.5, 4.12, 8.79], "O93": [6.42, 6.92, 7.04], "O94": [0.72, 11.12, -0.45], "O95": [9.54, 11.03, 2.99], "O96": [9.22, 2.01, 9.71], "O97": [11.63, 1.48, 11.48], "O98": [3.16, 1.04, 9.76], "O99": [0.98, 5.73, 9.03], "O100": [10.74, 4.51, 10.67], "O101": [6.94, -0.33, 7.74], "O102": [5.66, 6.17, 9.94], "O103": [4.16, 4.63, 5.79], "O104": [12.28, 2.61, 8.56], "Mg105": [11.44, 1.19, 5.77]}}, "gap_in_hse06_ev": 4.62, "gap_in_r2scan_ev": 3.64, "levels": [{"charges": "0/−1", "above_valence_edge_in_hse06_ev": 0.96, "below_conduction_edge_in_hse06_ev": 3.67, "above_valence_edge_in_r2scan_ev": 0.32, "notes_on_hse06": ["Here the spin changes on the atoms beside the Mg, and hardly on the Mg itself."]}], "vertical_levels": [{"from_charge": "0", "to_charge": "−1", "above_valence_edge_in_hse06_ev": 2.8, "below_conduction_edge_in_hse06_ev": 1.82}], "states_in_hse06": [{"charge": "0", "unpaired_electrons": 1, "carriers": "on or beside the defect", "lowest_of_the_charges_tried_at_fermi_levels": "below 0.96 eV", "formation_energy_in_r2scan_ev": 4.01, "bonds_of_the_added_Mg": "O at 2.02, O at 2.08, O at 2.08, O at 2.14, O at 2.17 Å", "atoms_with_most_spin": [{"atom": "O64", "spin": 0.71, "from_the_added_atom_angstrom": 2.0, "bonds": "Mg at 2.02, La at 2.57, La at 2.70, La at 2.77 Å"}, {"atom": "O84", "spin": 0.26, "from_the_added_atom_angstrom": 2.1, "bonds": "Mg at 2.08, La at 2.31, La at 2.36, La at 2.79 Å"}], "other_minima": [{"uncorrected_energy_over_this_in_hse06_ev": 0.23, "unpaired_electrons": 1}], "unpaired_electrons_tried_in_either_method": [1], "starts": {"HSE06": 4, "r²SCAN": 14}, "largest_force_ev_per_angstrom": 0.049, "relaxed_positions_of_atoms_that_moved_over_0.15_angstrom": {"La2": [3.36, 5.94, 3.96], "La3": [11.37, 0.75, 9.06], "La5": [2.38, 3.24, 6.93], "La8": [8.8, 5.82, 1.79], "La11": [10.55, 4.34, 8.05], "La13": [5.34, 11.63, 13.23], "La14": [9.16, 0.79, 11.7], "La15": [6.04, 3.01, 1.17], "La19": [2.82, -0.11, 4.84], "La21": [5.27, 2.68, 4.61], "La23": [2.55, 2.86, 1.92], "La26": [8.15, 12.72, 2.06], "La31": [0.91, 3.44, 10.44], "La33": [8.82, 2.89, 4.63], "La38": [11.67, 12.09, 2.24], "La39": [7.97, 1.63, 7.69], "O44": [7.8, 0.67, 5.13], "O46": [3.95, 1.17, 3.14], "O50": [0.78, 4.7, 6.12], "O54": [5.95, 2.27, 8.83], "O55": [10.03, 2.56, 6.63], "O56": [3.46, 10.68, 2.53], "O62": [3.42, 11.01, 5.93], "O63": [6.33, 3.86, 11.88], "O64": [0.96, 0.97, 6.25], "O66": [3.94, 1.47, 6.19], "O67": [8.47, 3.58, 0.49], "O72": [3.86, 2.14, 0.21], "O73": [3.9, 10.95, 11.71], "O77": [10.14, 12.31, 6.67], "O79": [7.14, 2.43, 3.09], "O81": [4.54, 4.08, 2.74], "O84": [0.74, 11.95, 3.94], "O85": [10.27, 6.42, 6.77], "O91": [0.79, 3.86, 0.33], "O103": [4.15, 4.46, 5.75], "O104": [12.3, 2.82, 8.84], "Mg105": [10.95, 0.8, 5.83]}}, {"charge": "−1", "unpaired_electrons": 0, "lowest_of_the_charges_tried_at_fermi_levels": "above 0.96 eV", "formation_energy_in_r2scan_ev": 4.33, "correction_included_in_hse06_ev": 0.22, "bonds_of_the_added_Mg": "O at 2.00, O at 2.03, O at 2.05, O at 2.08 Å", "other_minima": [{"uncorrected_energy_over_this_in_hse06_ev": 0.07, "unpaired_electrons": 0}], "unpaired_electrons_tried_in_either_method": [0], "starts": {"HSE06": 2, "r²SCAN": 10}, "largest_force_ev_per_angstrom": 0.02, "relaxed_positions_of_atoms_that_moved_over_0.15_angstrom": {"La3": [11.21, 0.69, 9.16], "La8": [8.78, 5.81, 1.79], "La11": [10.57, 4.36, 8.03], "La19": [2.87, 0.02, 4.73], "La21": [5.32, 2.72, 4.65], "La26": [8.1, 12.74, 2.09], "La33": [8.84, 2.9, 4.63], "La38": [11.64, 12.1, 2.28], "La39": [7.97, 1.61, 7.69], "O43": [10.43, 1.49, 3.68], "O44": [7.79, 0.7, 5.11], "O46": [4.22, 1.15, 3.09], "O55": [10.26, 2.57, 6.51], "O64": [1.66, 2.14, 4.63], "O67": [8.53, 3.6, 0.49], "O77": [9.93, 12.17, 6.96], "O79": [7.15, 2.54, 3.09], "O81": [4.47, 4.09, 2.81], "O84": [0.78, 12.1, 3.94], "O85": [10.23, 6.46, 6.8], "O89": [9.51, 11.5, 9.81], "O104": [12.35, 2.66, 8.69], "Mg105": [11.6, 1.48, 5.35]}}]}